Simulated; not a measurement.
{"formula": "Al3(PO4)2F3·7H2O", "space_group": "P-1", "property": "Bader charges", "method": {"name": "r²SCAN+rVV10, with Bader's analysis of the density", "program": "our DFT code", "known_error": "In our tests on over 100 crystals, our DFT code's and VASP's mean charges of an element differed by 0.01 e in the median, and by about 0.3 e at most, in perchlorates, where our DFT code's match a calculation with all the electrons."}, "notes": ["Sites are numbered by element in the order of the structure's list, and are given only where an element's atoms differ by 0.05 e or more.", "A Bader charge is not an oxidation state: in a salt it's usually smaller, and in an alloy it also counts how the atoms share the space.", "Our own script averages the atoms' charges, and gives any maximum of the density on a bond between two like atoms of a non-metal or metalloid to those atoms.", "The remaining notes are on the crystal's structure and ground state.", "The gap in r²SCAN+rVV10 is typically 20 to 30% too narrow, by our tests."], "structure": {"cell": {"a": 6.973, "b": 9.216, "c": 10.093, "alpha": 95.82, "beta": 98, "gamma": 100.45}, "sites": [["Al", "2i", 0.1204, 0.1856, 0.3503], ["Al", "2i", 0.206, 0.7266, 0.125], ["Al", "2i", 0.3217, 0.0545, 0.7948], ["H", "2i", 0.1215, 0.4095, 0.0206], ["H", "2i", 0.1388, 0.2515, 0.9513], ["H", "2i", 0.1597, 0.4602, 0.41], ["H", "2i", 0.1449, 0.4356, 0.2523], ["H", "2i", 0.1874, 0.6581, 0.5474], ["H", "2i", 0.2988, 0.6043, 0.8995], ["H", "2i", 0.2957, 0.3812, 0.7832], ["H", "2i", 0.2952, 0.5527, 0.6352], ["H", "2i", 0.3105, 0.9952, 0.5354], ["H", "2i", 0.3238, 0.779, 0.907], ["H", "2i", 0.3679, 0.2534, 0.57], ["H", "2i", 0.4744, 0.9185, 0.6112], ["H", "2i", 0.5019, 0.3222, 0.4652], ["H", "2i", 0.4907, 0.5253, 0.19], ["P", "2i", 0.0349, 0.8358, 0.3722], ["P", "2i", 0.3042, 0.0713, 0.1021], ["O", "2i", 0.0159, 0.7763, 0.5076], ["O", "2i", 0.0695, 0.3367, 0.9402], ["O", "2i", 0.1015, 0.3884, 0.3286], ["O", "2i", 0.1484, 0.999, 0.3997], ["O", "2i", 0.151, 0.7391, 0.2984], ["O", "2i", 0.1843, 0.9161, 0.1001], ["O", "2i", 0.1747, 0.1735, 0.705], ["O", "2i", 0.2533, 0.1842, 0.2066], ["O", "2i", 0.2574, 0.6913, 0.9436], ["O", "2i", 0.2664, 0.1241, 0.9622], ["O", "2i", 0.2816, 0.5904, 0.5473], ["O", "2i", 0.3731, 0.2581, 0.4749], ["O", "2i", 0.3712, 0.4817, 0.7858], ["O", "2i", 0.4002, 0.9969, 0.6213], ["O", "2i", 0.4723, 0.9277, 0.8635], ["F", "2i", 0.1126, 0.8962, 0.7599], ["F", "2i", 0.2367, 0.5362, 0.1387], ["F", "2i", 0.4714, 0.7858, 0.1863]], "relaxed_in": "r²SCAN+rVV10", "starting_structure": "a measured one, of the deuterated compound, from the Crystallography Open Database"}, "values": {"mean_charges_e": {"Al": 2.63, "H": 0.65, "P": 3.91, "O": -1.47, "F": -0.89}, "charges_of_unlike_sites_e": {"O1": -1.61, "O2": -1.36, "O3": -1.34, "O4": -1.61, "O5": -1.62, "O6": -1.62, "O7": -1.61, "O8": -1.62, "O9": -1.35, "O10": -1.6, "O11": -1.26, "O12": -1.33, "O13": -1.24, "O14": -1.31, "O15": -1.62, "F1": -0.9, "F2": -0.85, "F3": -0.91}, "mean_basin_volumes_Å3": {"Al": 3.1, "H": 1.6, "P": 2.7, "O": 15.6, "F": 13.5}}, "ground_state": {"method": "r²SCAN+rVV10", "program": "our DFT code", "energy_above_hull_meV_per_atom": 1, "magnetic_order": "none"}, "run_times": {"this_property": ["Our DFT code, r²SCAN+rVV10 single point with Bader charges (74 atoms, 60 k-points): 61 s on 16 vCPUs (AMD EPYC)."]}}